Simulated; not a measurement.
{"formula": "Cu3N", "space_group": "Pm-3m", "property": "point defect", "of": {"defect": "Si on N's site"}, "method": {"name": "r²SCAN supercell at one k-point, searched from several starting structures in PBEsol, corrected for its size, and set against HSE06's band edges", "program": "VASP 6.6.1, with our DFT code for the band edges and the permittivity, and pydefect 0.10.1 for the correction", "known_error": "Twenty-four acceptors' levels were 0.26 eV from measured ones on average, and mostly too deep; formation energies were 0.5 eV off for Schottky and Frenkel pairs, nearly all in halides, and a like calculation of neutral oxygen vacancies was 0.8 eV off."}, "notes": ["Charges from +1 to −1 were calculated, in a supercell of 64 atoms whose images lie 10.7 Å apart. There, at one mean-value k-point, away from Γ, VASP relaxed seven defect structures with PBEsol, and then, with r²SCAN, the best at each charge that the defect held. A relaxation stops, often at its first step in the second functional, once it is predicted to gain under 4 meV more in the first or 8 meV in the second, and that gain is counted. One that runs out of steps may have up to 50 meV left. The size correction (after Kumagai and Oba) uses a static permittivity of 12.9.", "Aligned by the mean electrostatic potential, HSE06's valence-band top lies 0.70 eV below r²SCAN's, and its conduction-band bottom 0.09 eV below r²SCAN's, whose gap is 0.25 eV with the supercell's settings. Unless it is said below, a deep level stays put while those edges move, so its depth changes by that edge's shift.", "Only the nearest neighbours are listed, so longer bonds may be left out."], "caution": "Some of these results are doubtful; see the notes after them.", "structure": {"cell": {"a": 3.788}, "sites": [["Cu", "3c", 0, 0.5, 0.5], ["N", "1b", 0.5, 0.5, 0.5]], "relaxed_in": "r²SCAN", "starting_structure": "a measured one from the Crystallography Open Database"}, "values": {"host_band_gap_eV": 0.87, "stable_charges": [1, 0], "transition_levels": [{"charges": "+1/0", "above_valence_band_eV": 0.85, "below_conduction_band_eV": 0.02, "kind": "shallow donor"}], "formation_energy_with_fermi_level_at_valence_band_top_eV": {"+1": 3.46, "0": 4.31, "-1": 5.71}, "formation_energy_with_fermi_level_in_mid_gap_eV": 3.9, "growth_for_these_energies": {"chemical_potentials_from_elements_at_0_K_eV": {"Si": -2.99, "N": 0.0}, "in_equilibrium_with": ["the phases into which the crystal would decompose, in its place", "elemental Cu", "solid Si₃N₄ from the Materials Project"]}}, "ground_state": {"method": "r²SCAN", "program": "our DFT code", "energy_above_hull_meV_per_atom": 242, "magnetic_order": "none"}, "notes_on_the_results": {"notes": ["The level (+1/0) is shallow: no deeper state of its electron was found by a search that began in PBEsol, and a hydrogen-like model with a calculated band mass of 0.22 free-electron masses binds it by roughly 0.018 eV. No negative state was found to be stable in the gap (though the crossing (+1/−1) lies only 0.25 eV inside the conduction band).", "At a charge of +1, it has 1 N at 1.87 Å and 3 Cu at 2.24 to 2.28 Å, where N had 6 Cu at 1.89 Å (of which 3 Cu are now 2.33 to 3.23 Å away), and lies 1.5 Å off the site, and one Cu atom has moved 2.6 Å off its site.", "At a charge of −1 it or the atoms near it can rearrange, but the best such structure that was found misses being stable by 0.52 eV where it comes nearest: it has 5 Cu at 2.22 to 2.44 Å, where N had 6 Cu at 1.89 Å (of which 1 Cu is now 2.74 Å away), and lies 1.1 Å off the site, and one Cu atom has moved 2.4 Å off its site.", "By these energies the crystal can't form from N₂ at 1000 K and 1 bar (−1.03 eV for N), so, of the growths that its competing phases allow, the one that needs the least of that gas is taken, whether or not it is the best. These energies put the crystal 238 meV per atom above its competing phases of other formulas, so it is taken as level with them, which narrows the chemical potentials' range or fixes them.", "No growth is in equilibrium with so unstable a crystal. Its own atoms' chemical potentials are on average 0.24 eV higher than those that are used, and one element's may be several times that, which would shift the formation energies, but not the levels.", "The remaining notes are on the crystal's structure and ground state.", "Learned potentials relaxed some other structures of this formula and put them higher, and DFT didn't calculate them, so one may still be lower.", "In r²SCAN, a gap as narrow as this crystal's is often half the real one, or less."]}, "run_times": {"this_property": ["Our DFT code, r²SCAN single point (4 atoms, 256 k-points): 4 s on 4 vCPUs (AMD EPYC).", "Our DFT code, HSE06 single point with band energies (4 atoms, 256 k-points, bands at 1 k-point): 12 s on 16 vCPUs (AMD EPYC).", "Our DFT code, HSE06 single point (4 atoms, 256 k-points): 6 s on 16 vCPUs (AMD EPYC).", "Our DFT code, r²SCAN single point with band energies (4 atoms, 500 k-points, bands at 4 k-points): 5 s on 4 vCPUs (AMD EPYC).", "Our DFT code, r²SCAN DFPT Γ-point phonons, permittivity and Born charges with their ground state (4 atoms, 500 k-points, 5,324-point k-mesh for the density and further k-points of its own for the field's response): 89 s on 4 vCPUs (Intel Xeon).", "pydefect, finite-size charge corrections, 7 runs: 2 to 3 s each on 4 vCPUs (AMD EPYC), summing to 19 s.", "Its runs, timed or not, include those on the perfect crystal, and any on an element, but not those behind its hull of competing phases."]}}